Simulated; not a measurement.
{"material": "ScAs on ZnO(10-10)", "family": "contacts to zinc oxide and gallium oxide", "design": {"semiconductor": "ZnO", "face": "(10-10)", "contact": "ScAs"}, "name": "ScAs on ZnO(10-10)", "semiconductor": "ZnO", "semiconductor_face": "(10-10)", "contact": "ScAs", "contact_structure": "rock salt", "contact_space_group": "Fm-3m", "spin": "none, so any magnetic order is left out", "terminating_element": null, "segregated_element": null, "method": "Periodic cells of alternating semiconductor and contact, each with two interfaces and its own orientation of the contact, which takes the strain. The learned potential PET-MAD chose each cell's endings and arrangement. Our DFT code then relaxed all but the semiconductor's middle in r²SCAN (PAW, 480 eV). A barrier joins r²SCAN's Fermi level to the bulk's HSE06 band edges through the electrostatic potential in that middle, with spin–orbit coupling in the valence edge. It and the interface energy are means of the cell's two interfaces. The interface energy is against the bulk semiconductor and the strained contact, whose strain energy is the learned potential's, at the chemical potentials given, which are in the middle of any range that is left free, and against the pure element for any added atoms. That with no reservoir has each cell at the potentials that favour it least, of those that the two crystals allow. A relaxation has settled once its forces are under 0.12 eV/Å and the next step promises under 0.03 eV, or once they are under 0.35 eV/Å and two steps have gained under 0.03 eV.", "check_against_measurements": {"summary": "This method failed its comparison with measurements on such contacts. Against published electron barriers of 28 contacts on ZnO and β-Ga₂O₃, it was 0.57 eV off (root mean square), and 0.28 eV too low on average. The difference between two contacts was 0.75 eV off, which is worse than the 0.25 eV of predicting none, as it makes barriers vary with the metal far more than measured ones do. Compounds and interface energies are unchecked. That comparison came before the search was made to favour stoichiometric faces, and a rerun of most of its cases was still worse than predicting none. The calculated gaps of ZnO and β-Ga₂O₃ are only 2.50 and 4.19 eV, against a measured 3.35 (as quoted in Allen's thesis, University of Canterbury, 2008) and 4.88 (as quoted by Mock et al., Physical Review B 96, 245205, 2017), so hole barriers are probably too low. So these values are this method's, and aren't known to be a real contact's.", "properties": {}}, "notes": ["arsenic's chemical potential is against its layers as r²SCAN relaxed them, which lie much further apart than in grey arsenic", "every interface is clean and at 0 K; the search lets the outer 3 to 4 Å of each crystal mix, which for a reactive metal can take up most or all of the contact, as that may be only 11 Å thick", "the search is short and can miss the lowest arrangement, and the barriers have no image lowering or band bending", "the k-mesh is shifted to leave out the zone's centre, so states at a band's very edge aren't sampled; a negative barrier means that the Fermi level lies in the band, and its size is rough", "VASP supplied the band edges' small steps from the k-mesh to the true extrema, and the spin–orbit shift", "in choosing the cells, any more or less O than a stoichiometric face has was priced at whichever end of the semiconductor's range of chemical potentials favours it least"], "caution": "Some of these results are doubtful; see the notes after them.", "electron_barrier_eV": -0.39, "hole_barrier_eV": 2.89, "hse06_band_gap_eV": 2.5, "interface_energy_J_per_m2": -1.08, "interface_energy_with_no_reservoir_J_per_m2": 0.45, "values_are": "means over the cells", "cells_without_a_result": 0, "barrier_standard_error_eV": 0.32, "barrier_standard_error_is": "from the difference between a cell's two interfaces", "chemical_potentials_against_the_elements_eV": {"Zn": -1.64, "O": -1.64, "Sc": -1.61, "As": -1.61}, "cells": [{"contact_face": "(311)", "contact_strains_percent": [-3.4, -6.0], "area_angstrom2": 67.7, "formula": "As20O60Sc24Zn56", "electron_barrier_eV": -0.39, "hole_barrier_eV": 2.89, "interface_energy_J_per_m2": -1.08, "rough_electron_barriers_at_the_semiconductors_upper_and_lower_faces_from_the_field_in_its_middle_eV": [-0.71, -0.07], "k_mesh": [4, 4, 1], "largest_force_eV_per_angstrom": 0.074, "relaxation_settled": true, "thickest_mixed_layer_angstrom": 2.9, "contact_atoms": 44, "contact_atoms_over_3.6_angstrom_from_the_semiconductors": 17, "structure_from_the_learned_potential": {"lattice_angstrom": [[-6.478, 0.0, 0.0], [-3.239, -10.451, 0.0], [1.742, 4.701, 33.153]], "species": ["As", "As", "As", "Sc", "Sc", "Sc", "O", "As", "As", "Sc", "Sc", "As", "Sc", "Zn", "Zn", "O", "O", "Zn", "O", "O", "Zn", "Zn", "O", "O", "Zn", "O", "Zn", "O", "Zn", "O", "O", "Zn", "Zn", "Zn", "O", "O", "O", "O", "O", "Zn", "Zn", "Zn", "Zn", "Zn", "O", "Zn", "O", "Zn", "O", "Zn", "O", "Zn", "O", "Zn", "O", "Zn", "O", "Zn", "O", "Zn", "O", "Zn", "O", "Zn", "O", "Zn", "O", "Zn", "O", "Zn", "O", "Zn", "O", "Zn", "O", "Zn", "O", "Zn", "O", "Zn", "O", "Zn", "O", "Zn", "O", "Zn", "O", "Zn", "O", "Zn", "O", "Zn", "O", "Zn", "O", "Zn", "O", "Zn", "O", "Zn", "O", "Zn", "O", "Zn", "O", "Zn", "O", "Zn", "Zn", "Zn", "O", "O", "O", "Zn", "O", "O", "Zn", "Zn", "Zn", "O", "O", "Zn", "O", "Zn", "Sc", "O", "Sc", "O", "O", "Sc", "As", "As", "Sc", "O", "Sc", "Sc", "As", "As", "As", "Sc", "Sc", "Sc", "As", "As", "As", "Sc", "Sc", "Sc", "As", "As", "As", "Sc", "Sc", "Sc", "As", "As", "As", "Sc", "Sc", "Sc"], "cartesian_positions_angstrom": [[-6.176, -3.149, -14.425], [-5.058, -6.671, -14.144], [-3.979, -10.346, -13.764], [-2.849, -7.936, -13.423], [-4.717, -1.133, -13.514], [-3.998, -4.281, -13.451], [-2.931, -2.386, -13.431], [-1.822, -5.412, -12.584], [-7.153, -9.309, -12.51], [-1.301, -2.639, -12.255], [-6.286, -7.015, -11.668], [-5.029, -2.31, -11.114], [-4.937, -10.094, -10.568], [-4.845, -4.834, -10.511], [-8.076, -10.396, -10.478], [-4.883, -7.92, -10.45], [-1.72, -1.764, -10.468], [-1.647, -5.257, -10.152], [-7.816, -7.236, -10.117], [-3.212, -9.87, -9.48], [-3.115, -7.817, -9.447], [-3.28, -2.566, -9.408], [-3.249, -4.584, -9.302], [-6.475, -9.98, -9.291], [-6.596, -2.614, -9.335], [-6.526, -4.601, -9.257], [-6.404, -8.009, -9.022], [-3.227, -7.25, -7.569], [-6.472, -0.009, -7.519], [-3.254, -2.045, -7.534], [-6.521, -1.986, -7.522], [-3.263, -5.246, -7.444], [-6.48, -5.238, -7.408], [-3.238, -0.093, -7.367], [-6.431, -7.217, -7.318], [-8.113, -9.837, -6.573], [-4.835, -9.847, -6.565], [-1.642, -4.624, -6.525], [-4.86, -4.605, -6.52], [-4.89, -2.636, -6.555], [-1.644, -2.654, -6.528], [-8.124, -7.85, -6.507], [-4.772, -7.866, -6.483], [-1.621, -5.227, -4.638], [-8.103, -7.208, -4.676], [-4.858, -5.22, -4.638], [-4.847, -7.201, -4.664], [-8.102, -10.45, -4.655], [-4.86, -1.977, -4.711], [-4.853, -10.452, -4.65], [-1.622, -1.978, -4.697], [-3.239, -7.831, -3.74], [-3.239, -9.811, -3.74], [-6.478, -7.831, -3.74], [-6.478, -9.811, -3.74], [-6.478, -2.605, -3.74], [-6.478, -4.585, -3.74], [-3.239, -2.605, -3.74], [-3.239, -4.585, -3.74], [-6.478, -5.218, -1.87], [-6.478, -7.198, -1.87], [-3.239, -5.218, -1.87], [-3.239, -7.198, -1.87], [-6.478, -10.444, -1.87], [-3.239, -1.973, -1.87], [-3.239, -10.444, -1.87], [-6.478, -1.973, -1.87], [-8.097, -7.831, -0.935], [-8.097, -9.811, -0.935], [-4.858, -7.831, -0.935], [-4.858, -9.811, -0.935], [-4.858, -2.605, -0.935], [-4.858, -4.585, -0.935], [-1.619, -2.605, -0.935], [-1.619, -4.585, -0.935], [-4.858, -5.218, 0.935], [-4.858, -7.198, 0.935], [-1.619, -5.218, 0.935], [-8.097, -7.198, 0.935], [-4.858, -10.444, 0.935], [-1.619, -1.973, 0.935], [-8.097, -10.444, 0.935], [-4.858, -1.973, 0.935], [-6.478, -7.831, 1.87], [-6.478, -9.811, 1.87], [-3.239, -7.831, 1.87], [-3.239, -9.811, 1.87], [-3.239, -2.605, 1.87], [-3.239, -4.585, 1.87], [-6.478, -2.605, 1.87], [-6.478, -4.585, 1.87], [-3.239, -5.218, 3.74], [-3.239, -7.198, 3.74], [-6.478, -5.218, 3.74], [-6.478, -7.198, 3.74], [-3.239, -10.444, 3.74], [-6.478, -1.973, 3.74], [-6.478, -10.444, 3.74], [-3.239, -1.973, 3.74], [-4.87, -7.89, 4.605], [-4.875, -9.858, 4.792], [-8.089, -7.861, 4.629], [-8.096, -9.839, 4.681], [-1.613, -2.56, 4.644], [-1.631, -4.543, 4.637], [-4.86, -2.604, 4.647], [-4.842, -4.571, 4.638], [-8.023, -5.333, 6.391], [-4.818, -0.075, 6.476], [-4.809, -5.268, 6.437], [-4.987, -7.234, 6.509], [-1.607, -1.896, 6.569], [-8.096, -7.275, 6.544], [-4.978, -10.356, 6.733], [-4.739, -2.058, 6.642], [-6.438, -4.453, 7.129], [-3.073, -2.92, 7.258], [-3.343, -7.841, 7.269], [-6.473, -2.482, 7.489], [-3.179, -9.805, 7.483], [-3.152, -4.872, 7.474], [-6.488, -7.763, 7.643], [-6.71, -9.76, 7.745], [-6.516, -4.918, 8.949], [-8.392, -9.474, 9.112], [-3.41, -7.686, 9.3], [-3.041, -5.629, 9.486], [-5.47, -0.969, 9.531], [-4.693, -4.234, 9.649], [-4.078, -2.339, 9.914], [-1.511, -3.229, 10.019], [-6.837, -7.006, 10.048], [-4.547, -8.299, 11.009], [-5.27, -10.255, 11.023], [-0.394, -1.035, 11.178], [-5.636, -4.665, 11.481], [-8.761, -9.373, 11.962], [-3.496, -5.948, 12.116], [-4.643, -2.367, 12.334], [-3.244, -0.104, 12.719], [-7.772, -7.166, 12.895], [-2.413, -3.672, 12.987], [-6.737, -4.926, 13.862], [-1.255, -1.475, 13.792], [-5.542, -8.359, 13.689], [-5.601, -2.708, 14.805], [-3.38, -9.681, 14.575], [-4.495, -6.166, 14.642], [-2.3, -7.425, 15.414], [-3.39, -3.964, 15.562], [-4.445, -0.469, 15.444], [-7.718, -5.23, 16.412], [-2.313, -1.731, 16.375], [-6.599, -8.687, 16.224], [-4.443, -9.964, 17.099], [-5.509, -6.411, 17.116], [-6.597, -3.012, 17.312], [-3.41, -7.71, 17.896], [-4.328, -4.256, 18.157], [-5.476, -0.718, 18.003]]}, "structure_relaxed_in_r2scan": {"lattice_angstrom": [[-6.478, 0.0, 0.0], [-3.239, -10.451, 0.0], [1.736, 4.675, 33.159]], "species": ["As", "As", "As", "Sc", "Sc", "Sc", "O", "As", "As", "Sc", "Sc", "As", "Sc", "Zn", "Zn", "O", "O", "Zn", "O", "O", "Zn", "Zn", "O", "O", "Zn", "O", "Zn", "O", "Zn", "O", "O", "Zn", "Zn", "Zn", "O", "O", "O", "O", "O", "Zn", "Zn", "Zn", "Zn", "Zn", "O", "Zn", "O", "Zn", "O", "Zn", "O", "Zn", "O", "Zn", "O", "Zn", "O", "Zn", "O", "Zn", "O", "Zn", "O", "Zn", "O", "Zn", "O", "Zn", "O", "Zn", "O", "Zn", "O", "Zn", "O", "Zn", "O", "Zn", "O", "Zn", "O", "Zn", "O", "Zn", "O", "Zn", "O", "Zn", "O", "Zn", "O", "Zn", "O", "Zn", "O", "Zn", "O", "Zn", "O", "Zn", "O", "Zn", "O", "Zn", "O", "Zn", "O", "Zn", "Zn", "Zn", "O", "O", "O", "Zn", "O", "O", "Zn", "Zn", "Zn", "O", "O", "Zn", "O", "Zn", "Sc", "O", "Sc", "O", "O", "Sc", "As", "As", "Sc", "O", "Sc", "Sc", "As", "As", "As", "Sc", "Sc", "Sc", "As", "As", "As", "Sc", "Sc", "Sc", "As", "As", "As", "Sc", "Sc", "Sc", "As", "As", "As", "Sc", "Sc", "Sc"], "cartesian_positions_angstrom": [[-6.158, -3.109, -14.452], [-5.038, -6.647, -14.15], [-3.961, -10.295, -13.831], [-2.827, -7.901, -13.445], [-4.711, -1.103, -13.515], [-4.016, -4.256, -13.422], [-2.924, -2.354, -13.426], [-1.793, -5.363, -12.578], [-7.145, -9.27, -12.495], [-1.293, -2.657, -12.269], [-6.253, -6.982, -11.637], [-5.047, -2.296, -11.118], [-4.946, -10.09, -10.569], [-4.854, -4.828, -10.574], [-8.064, -10.395, -10.497], [-4.891, -7.929, -10.409], [-1.726, -1.764, -10.468], [-1.659, -5.246, -10.152], [-7.816, -7.217, -10.086], [-3.21, -9.862, -9.478], [-3.115, -7.815, -9.463], [-3.283, -2.575, -9.436], [-3.259, -4.572, -9.299], [-6.474, -9.982, -9.277], [-6.615, -2.604, -9.348], [-6.542, -4.578, -9.254], [-6.417, -8.02, -9.021], [-3.228, -7.245, -7.563], [-6.466, -0.001, -7.55], [-3.257, -2.048, -7.537], [-6.522, -1.978, -7.514], [-3.268, -5.24, -7.468], [-6.48, -5.239, -7.438], [-3.237, -0.1, -7.379], [-6.43, -7.22, -7.311], [-8.112, -9.834, -6.565], [-4.832, -9.845, -6.565], [-1.645, -4.626, -6.521], [-4.864, -4.605, -6.516], [-4.892, -2.636, -6.57], [-1.644, -2.657, -6.544], [-8.126, -7.846, -6.517], [-4.77, -7.866, -6.489], [-1.621, -5.226, -4.65], [-8.104, -7.209, -4.67], [-4.858, -5.219, -4.65], [-4.847, -7.202, -4.657], [-8.102, -10.452, -4.667], [-4.86, -1.98, -4.706], [-4.852, -10.455, -4.665], [-1.623, -1.982, -4.695], [-3.239, -7.831, -3.74], [-3.239, -9.811, -3.74], [-6.478, -7.831, -3.74], [-6.478, -9.811, -3.74], [-6.478, -2.605, -3.74], [-6.478, -4.585, -3.74], [-3.239, -2.605, -3.74], [-3.239, -4.585, -3.74], [-6.478, -5.218, -1.87], [-6.478, -7.198, -1.87], [-3.239, -5.218, -1.87], [-3.239, -7.198, -1.87], [-6.478, -10.444, -1.87], [-3.239, -1.973, -1.87], [-3.239, -10.444, -1.87], [-6.478, -1.973, -1.87], [-8.097, -7.831, -0.935], [-8.097, -9.811, -0.935], [-4.858, -7.831, -0.935], [-4.858, -9.811, -0.935], [-4.858, -2.605, -0.935], [-4.858, -4.585, -0.935], [-1.619, -2.605, -0.935], [-1.619, -4.585, -0.935], [-4.858, -5.218, 0.935], [-4.858, -7.198, 0.935], [-1.619, -5.218, 0.935], [-8.097, -7.198, 0.935], [-4.858, -10.444, 0.935], [-1.619, -1.973, 0.935], [-8.097, -10.444, 0.935], [-4.858, -1.973, 0.935], [-6.478, -7.831, 1.87], [-6.478, -9.811, 1.87], [-3.239, -7.831, 1.87], [-3.239, -9.811, 1.87], [-3.239, -2.605, 1.87], [-3.239, -4.585, 1.87], [-6.478, -2.605, 1.87], [-6.478, -4.585, 1.87], [-3.239, -5.218, 3.74], [-3.239, -7.198, 3.74], [-6.478, -5.218, 3.74], [-6.478, -7.198, 3.74], [-3.239, -10.444, 3.74], [-6.478, -1.973, 3.74], [-6.478, -10.444, 3.74], [-3.239, -1.973, 3.74], [-4.873, -7.89, 4.618], [-4.878, -9.854, 4.79], [-8.088, -7.867, 4.642], [-8.096, -9.844, 4.68], [-1.61, -2.557, 4.654], [-1.631, -4.543, 4.628], [-4.86, -2.601, 4.67], [-4.842, -4.57, 4.634], [-8.03, -5.34, 6.388], [-4.834, -0.086, 6.482], [-4.814, -5.269, 6.443], [-4.996, -7.235, 6.512], [-1.609, -1.892, 6.56], [-8.101, -7.279, 6.543], [-4.992, -10.359, 6.75], [-4.749, -2.068, 6.667], [-6.444, -4.465, 7.128], [-3.062, -2.935, 7.26], [-3.352, -7.835, 7.284], [-6.492, -2.495, 7.515], [-3.188, -9.798, 7.477], [-3.157, -4.887, 7.477], [-6.493, -7.766, 7.656], [-6.727, -9.762, 7.741], [-6.524, -4.912, 8.964], [-8.411, -9.475, 9.114], [-3.408, -7.693, 9.296], [-3.067, -5.632, 9.499], [-5.479, -0.97, 9.521], [-4.69, -4.227, 9.665], [-4.083, -2.337, 9.898], [-1.514, -3.208, 9.972], [-6.825, -7.003, 10.041], [-4.523, -8.308, 11.024], [-5.249, -10.249, 11.035], [-0.382, -1.026, 11.189], [-5.606, -4.654, 11.5], [-8.741, -9.373, 11.964], [-3.472, -5.948, 12.124], [-4.618, -2.362, 12.335], [-3.207, -0.098, 12.711], [-7.74, -7.163, 12.916], [-2.409, -3.678, 13.049], [-6.718, -4.921, 13.876], [-1.248, -1.472, 13.806], [-5.525, -8.356, 13.697], [-5.595, -2.696, 14.797], [-3.364, -9.672, 14.592], [-4.483, -6.167, 14.664], [-2.286, -7.419, 15.406], [-3.391, -3.958, 15.572], [-4.436, -0.464, 15.46], [-7.728, -5.227, 16.444], [-2.312, -1.73, 16.409], [-6.591, -8.679, 16.234], [-4.435, -9.96, 17.09], [-5.502, -6.408, 17.118], [-6.584, -3.005, 17.312], [-3.415, -7.712, 17.924], [-4.326, -4.248, 18.171], [-5.47, -0.707, 18.014]]}}], "notes_on_the_results": {"notes": ["in cell 1 one or more of the contact's atoms have at least four O neighbours, as in their oxide, which the mixed layer's thickness can miss; the barrier is that of this reacted interface", "at electron barriers under 0.37 eV the Fermi level is inside r²SCAN's own conduction band, whose electrons may hold the barrier up", "in its cell the two crystals have mixed, so the interface isn't abrupt: the barrier there is that of the mixed layer found, and not of the contact's own crystal and face, and the interface energy includes the heat of that reaction, as far as this thin cell and short search let it go", "the search could add or remove atoms at the chemical potentials given, as if from a reservoir, and the interface energy includes what that gained; had the two crystals been their only source, with pure elements left over, the same cells would give 0.45 J/m², or less if those elements reacted in turn"]}, "run_times": ["structure search with the learned potential PET-MAD (160 atoms): 872 s on 16 vCPUs (AMD EPYC).", "r²SCAN relaxation in our DFT code (160 atoms): 234 s on 16 vCPUs (Intel Xeon).", "r²SCAN single point in our DFT code (160 atoms): 1,185 s on 16 vCPUs (Intel Xeon)."]}